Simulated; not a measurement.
{"formula": "BaLaPt8B2", "space_group": "P6/mmm", "property": "relaxed structure and formation energy", "method": {"name": "r²SCAN", "program": "our DFT code", "known_error": "On alloys and other crystals with few anions or none in our tests, it missed measured formation enthalpies by 0.05 eV per atom and volumes by 1.5% on average. Its competing phases and elements may have used any of our builds. Put on one zero, their energies agreed within 0.13 meV per atom in nine of ten, but about one magnetic run in fifty ended in another state."}, "notes": ["A learned potential took the relaxation's first steps, and DFT finished it. No distortion of lower symmetry was looked for, except any that an order of spins or orbitals brings, so the crystal may be unstable against one.", "The values with spin–orbit coupling rest on a further run, with no atom moved. All the others leave it out. In our tests on six compounds, our DFT code and VASP differed by 0.01 eV per atom on average in the coupling's effect on the formation energy.", "The hull is built from a list of measured and predicted phases of these elements, in the same method. Most of those were relaxed by a learned potential and then loosely by DFT, which in a few left the potential's cell as it was.", "In our tests the cohesive energies of 22 transition metals missed by 0.4 eV per atom on average, and a compound carries its elements' errors in proportion.", "The states at the Fermi level are averaged over about 0.1 eV.", "A label such as Pt1 counts that element's sites, in the structure's order.", "Our list of phases has no other structure of this formula, so none was compared."], "structure": {"cell": {"a": 5.581, "c": 7.591}, "sites": [["Ba", "1a", 0, 0, 0], ["La", "1b", 0, 0, 0.5], ["Pt", "2c", "1/3", "2/3", 0], ["Pt", "6i", 0.5, 0, 0.3023], ["B", "2d", "1/3", "2/3", 0.5]], "relaxed_in": "r²SCAN", "before_relaxation": {"source": "a calculated one from the Open Quantum Materials Database", "space_group": "P6/mmm", "cell": {"a": 5.614, "c": 7.65}, "sites": [["Ba", "1a", 0, 0, 0], ["La", "1b", 0, 0, 0.5], ["Pt", "2c", "1/3", "2/3", 0], ["Pt", "6i", 0.5, 0, 0.3033], ["B", "2d", "1/3", "2/3", 0.5]]}}, "values": {"formation_energy_eV_per_atom": -0.773, "energy_above_hull_meV_per_atom": 13, "cohesive_energy_eV_per_atom": 6.09, "band_gap_eV": 0.0, "states_at_fermi_level_per_eV_per_atom": 0.28, "unenhanced_sommerfeld_coefficient_mJ_per_K2_per_mol_of_atoms": 0.65, "density_g_per_cm3": 15.07, "volume_Å3_per_atom": 17.06, "magnetic_order": "none", "formation_energy_with_spin_orbit_eV_per_atom": -0.739, "band_gap_with_spin_orbit_eV": 0.0, "states_at_fermi_level_with_spin_orbit_per_eV_per_atom": 0.32, "dimensions_of_bonding": 3, "is_polar": false, "nearest_neighbours_Å": {"Pt–B": 2.2, "Pt–Pt": 2.79, "La–Pt": 3.17, "Ba–Pt": 3.22}, "neighbours": {"Ba": "18 Pt (6 at 3.22 and 12 at 3.61 Å) and 2 La at 3.80 Å", "La": "12 Pt at 3.17 Å, 6 B at 3.22 Å and 2 Ba at 3.80 Å", "Pt1": "9 Pt (6 at 2.80 and 3 at 3.22 Å) and 3 Ba at 3.22 Å", "Pt2": "2 B at 2.20 Å (94° apart), 7 Pt (4 at 2.79, 2 at 2.80 and 1 at 3.00 Å), 2 La at 3.17 Å and 2 Ba at 3.61 Å", "B": "6 Pt at 2.20 Å and 3 La at 3.22 Å [BPt₆La₃ tricapped trigonal prism]"}, "lowest_mixture_of_other_formulas": [{"formula": "LaPt6B2", "space_group": "P6/mmm", "share_of_atoms": 0.75, "formation_energy_eV_per_atom": -0.76, "structure_is_from": "Alexandria"}, {"formula": "BaPt2", "space_group": "Fd-3m", "share_of_atoms": 0.25, "formation_energy_eV_per_atom": -0.863, "structure_is_from": "the Materials Project"}], "energy_above_that_mixture_meV_per_atom": 13}, "notes_on_the_results": {"notes": ["The formation energy is relative to bcc Ba, double hcp La, fcc Pt and α-rhombohedral B.", "No lower state came from starting with parallel or opposed spins."]}, "run_times": {"relaxation_and_ground_state": ["The learned potential PET-MAD, first guess at the structure, which DFT may not use (12 atoms): 10 s on 4 vCPUs (AMD EPYC).", "Our DFT code, r²SCAN single point, 10 runs (12 atoms): from 11 s (245 k-points, light settings) to 22 s (567 k-points) on 4 vCPUs (AMD EPYC), summing to 2.3 min.", "Our DFT code, r²SCAN single point, 4 runs (24 atoms, spin-polarised, light settings): from 15 s (147 k-points) to 24 s (144 k-points) on 16 vCPUs (AMD EPYC), summing to 79 s.", "Our DFT code, r²SCAN relaxation, 2 runs (12 atoms): 11 s (567 k-points, 4 steps) and 17 s (245 k-points, 6 steps) on 16 vCPUs (AMD EPYC).", "Our DFT code, r²SCAN single point with band energies (12 atoms, 294 k-points, bands at 109 k-points): 11 s on 16 vCPUs (AMD EPYC).", "Our DFT code, r²SCAN single point with density of states (12 atoms, 108 k-points, 864-point k-mesh for the density of states): 14 s on 4 vCPUs (AMD EPYC).", "Our DFT code, r²SCAN+SOC single point with density of states (12 atoms, 108 k-points, 864-point k-mesh for the density of states): 21 s on 16 vCPUs (AMD EPYC).", "Together these used 48 vCPU-minutes."]}}